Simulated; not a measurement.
{"formula": "SrRuO3", "space_group": "C2/c", "property": "magnetic ground state among collinear orders", "method": {"name": "r²SCAN", "program": "dft", "known_error": "On oxides and halides that come out as metals without a U in our tests, it told rightly whether a magnet has a net moment or is an antiferromagnet in 25 of 44, and gave moments to 32 of 38 that have no magnetic order. Its competing phases and elements may have used any of our builds. Put on one zero, their energies agreed within 0.13 meV per atom in nine of ten, but about one magnetic run in fifty ended in another state."}, "notes": ["The moments are spins alone, and a site's is that within a sphere whose radius is about 0.4 of its atom's shortest bond. That holds only a third to three quarters of a 4d or 5d ion's spin.", "A label such as Ru1 counts that element's sites, in the structure's order.", "Without a U, r²SCAN can turn an insulating oxide or halide with moments into a metal.", "r²SCAN can give a metal moments that are too large, or that the real one lacks, and can choose the wrong order."], "caution": "Some of these results are doubtful; see the notes after them.", "structure": {"cell": {"a": 10.665, "b": 10.001, "c": 5.238, "beta": 94.34}, "sites": [["Sr", "8f", 0.207, 0.1099, 0.294], ["Ru", "4e", 0, 0.4297, 0.25], ["Ru", "4e", 0, 0.7496, 0.25], ["O", "8f", 0.0962, 0.2943, 0.4502], ["O", "8f", 0.0999, 0.418, 0.9301], ["O", "8f", 0.1277, 0.1229, 0.8416]], "relaxed_in": "r²SCAN", "starting_structure": "a calculated one from the Alexandria database"}, "values": {"magnetic_order": "ferrimagnetic", "kind_of_order_is_decided_in_this_method": false, "net_moment_μB_per_formula_unit": 0.35, "magnetisation_T": 0.059, "site_moments_μB": {"Ru1": -0.89, "Ru2": 1.12, "O2": -0.05, "O3": 0.18}, "spin_polarisation_at_fermi_level_percent": -68, "list_of_orders": [{"order": "spins opposed in none of the Ru1–Ru1 pairs at 2.95 Å, half of the Ru1–Ru2 pairs at 3.03 Å and half at 5.66 Å", "energy_meV_per_magnetic_atom": -11.9}, {"order": "spins opposed in none of the Ru1–Ru1 pairs at 2.95 Å, none of the Ru1–Ru2 pairs at 3.03 Å and all at 5.66 Å", "energy_meV_per_magnetic_atom": -2.5}, {"order": "spins opposed in none of the Ru1–Ru1 pairs at 2.95 Å, none of the Ru1–Ru2 pairs at 3.03 Å and half at 5.66 Å", "energy_meV_per_magnetic_atom": -1.6}, {"order": "parallel spins", "energy_meV_per_magnetic_atom": 0}, {"order": "the ground state's order (spins opposed in none of the Ru1–Ru1 pairs at 2.95 Å, all of the Ru1–Ru2 pairs at 3.03 Å and all at 5.66 Å)", "energy_meV_per_magnetic_atom": 27}, {"order": "spins opposed in all of the Ru1–Ru1 pairs at 2.95 Å, none of the Ru1–Ru2 pairs at 3.03 Å and none at 5.66 Å", "energy_meV_per_magnetic_atom": 51}]}, "measured": ["Measured on SrRuO3 (orthorhombic perovskite, Pnma): saturation magnetisation 0.201 T (low-temperature value).", "Measured on SrRuO3 (Pnma): saturation magnetisation 0.2 T.", "Measured on SrRuO3 (orthorhombic, Pnma): saturation magnetisation 0.25 T (0 K).", "Measured on SrRuO3 (GdFeO3-type orthorhombic perovskite, Pnma): saturation moment per atom 0.32 μB (approximate).", "Measured on SrRuO3 (orthorhombic): saturation moment per atom 0.28 μB (low temperature).", "Measured on SrRuO3 (orthorhombic distorted perovskite (GdFeO3 type), Pnma): saturation moment per atom 0.28 μB (high-field magnetization)."], "ground_state": {"method": "r²SCAN", "program": "dft", "energy_above_hull_meV_per_atom": 134}, "notes_on_the_results": {"notes": ["By their coarse meshes of k-points, the list's energies can be several meV off.", "The polarisation is averaged over about 0.1 eV, and is negative since it favours the minority spin.", "In a separate calculation of its elastic constants at 0 K, a strain lowered the structure's energy, so it came out mechanically unstable. These values are for it undistorted.", "The crystal lies 134 meV per atom above another structure of this formula, one from the Materials Project in space group Pnma.", "The magnetic order is undecided, since the lowest states are too close to rank with confidence. One of them has opposed spins and no net moment, and the values are for another. Spins are parallel out to 2.97 Å, and opposed in all of the Ru1–Ru2 pairs at 3.17 Å and in all at 3.20 Å.", "This is the lowest state found from 23 collinear starts. The list's distances and energies, per Ru, are from rougher runs with fewer k-points, on the structure relaxed from parallel spins. With the two compared states relaxed and with the full k-points, this state lies 39 meV per Ru below parallel spins. The order that is lowest in the list was relaxed too, and ended clearly higher. The list leaves out further states, from +23 up.", "This order ends lower than in the list, after a relaxation that strains the crystal by up to 1.4% and shifts atoms by up to 0.12 Å.", "It isn't a half-metal: the minority spin has a gap of 0.44 eV, but the Fermi level lies 0.14 eV below it.", "The ground state leaves out spin–orbit coupling, which is strong on Ru, and can change or remove the moments, and with them the order and any gap."]}}